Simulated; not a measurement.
{"title": "A matched pair for the selective deposition of HfO₂: Hf(NMe₂)₄, with Et₂S as the inhibitor, on W(110) and on Si₃N₄", "precursor": "Hf(NMe₂)₄ [tetrakis(dimethylamido)hafnium]", "inhibitor": "Et₂S [diethyl sulfide]", "co-reactant": "H₂O [water]", "series": ["Selective deposition: each precursor, after Et₂S [diethyl sulfide], on two surfaces. The first is bare W(110), and the second is amorphous Si₃N₄ with 4.3 NH₂ and 4.3 NH per nm²", "Selective deposition: Hf(NMe₂)₄ [tetrakis(dimethylamido)hafnium], after each inhibitor, on two surfaces. The first is bare W(110), and the second is amorphous Si₃N₄ with 4.3 NH₂ and 4.3 NH per nm²"], "method": "Plane-wave PAW DFT, on periodic slabs. Learned potentials quenched any glass and proposed the poses and paths, and r²SCAN+rVV10 refined the lowest, so it gives the structures, bond lengths and charges. The other functionals' energies are single points on those structures, with hybrids only where the slab has a gap. A lower pose or path may exist, and only a few sorts of first reaction were searched. On a layer those were up to three sorts at what is left of the surface, and one attack on the inhibitor.", "known_errors": "Such calculations failed our test of whether they predict a measured selectivity. A kinetic rule, which we fixed beforehand, turned their energies into a call of growth on one surface, on the other, or with no selectivity. It was right for 22 of 50 published cases (44%), where always saying “no selectivity” is right for 25. Of the 25 selective cases it got 6 and had 3 backwards, and it called 9 of the other 25 selective. Where all the functionals agreed it was right for 19 of 38. On 24 further cases it got 11, as does that same guess. This tests the slabs, the energies and that rule together, and says nothing of any one energy's accuracy. The simpler comparisons of rates that are given here weren't tested themselves, and neither they nor the methods' agreement should be read as a forecast of whether or where a film grows. Each surface is one small, ideal patch, which is taken to stay as it is. A rate is that of the most reactive site that was found, however scarce, so a face with few such sites can seem as reactive as one with many. Steps, grain boundaries, dirt, later reactions, the precursor's decomposition in the gas and the growth of nuclei are left out, so a ratio of first steps' rates isn't a film's selectivity. This method's transition states missed our check against measurements: r²SCAN+rVV10 put 18 of 19, mostly of small molecules on silicon and metals, lower against the gas than experiments do, and was off by 0.38 eV on average (76% of their mean size, or 3.7 decades in a rate at 250 °C), and rev-vdW-DF2 by 0.30 eV (59%). A second check judged r²SCAN+rVV10's mean errors by pass marks that we fixed beforehand. Its measurements are mostly of small molecules, and its desorptions mostly of weakly bound ones, near 200 K. The 55 free-energy barriers to desorption from metals were 22% off, mostly too high, which passes, but is no better than guessing one value for all (rev-vdW-DF2 was 30% off, mostly too low, and misses). Without Au and Ag r²SCAN+rVV10's error is 32%, which would miss. The 31 on bare oxides and graphite were 18% off, which passes (rev-vdW-DF2 was 29% off, and misses). The 20 prefactors of desorption were 1.5 decades off, mostly too high, which only just passes, but is no better than guessing one value for all. The 16 free-energy barriers to a first reaction on metals were 26% off, mostly too low, which misses (rev-vdW-DF2 was 26% off, mostly too low, and misses). The 14 free-energy barriers to a layer's decomposition on metals were 51% off, mostly too high, which misses, and is no better than guessing one value for all (rev-vdW-DF2 was 50% off, and misses). The worst was four times too high, in a perfect layer that left its fragments no free site, and 3 more layers gave no value. The 10 chances that a precursor reacts at a collision were 4.2 decades off, too high in 8, which misses, and is no better than guessing one value for all (rev-vdW-DF2 was 4.0 decades off, too high in 8, and misses). About half of those references are our estimates from the dose that saturates a face, whereas the calculation is for its best site. The 12 chances that H₂ or CH₄ reacts at a collision with a metal were 1.6 decades off, too high in 12, which passes (rev-vdW-DF2 was 1.0 decades off, too high in 10, and passes). The 43 full layers' densities were 27% off, which misses. On metals the outcome was right for 42 of 43 molecules that react on heating, and 18 of 27 that leave whole, which misses. Another 5 of its slowest cases hadn't ended. No rate was checked for a precursor of Mo, Ru or Hf, on a native oxide, or for any precursor on a layer. The Si₃N₄ slab isn't in its lowest form. The values here count from the slab as it was prepared, unless they say otherwise.", "definitions": "Energies are electronic ones, in eV, with no zero-point term. A binding energy, a top and a reaction energy count from the surface and the molecule apart, and are negative where they lie lower. A reaction's top is its highest saddle, or what stands in for one, and its products may lie higher still. Its barrier is that top above the whole molecule's bound state, as it's given. No barrier was searched between that state and the gas or a path's start, so the desorption barrier is taken as the binding's size. A reaction's values are those of the site where its path was followed, and its product may lie lower at another. A table of the fastest reaction's rates takes each method's own fastest at each temperature. But on a layer each reaction's way in from the gas was followed too, and gives the top where it's the harder step. A layer's loss counts from the intact layer, with any co-reactant apart. It's that of one of the better-held molecules, so a weaker one may go sooner, and the last ones later. A method that has no value for it is given r²SCAN+rVV10's in the fates. Those and the uptakes are a freshly dosed layer's, before any co-reactant. A star marks what is bound to the surface, and ·H a molecule or ligand that has taken up a hydrogen.", "rates": {"about": "Rates are by transition-state theory, from each named method's energies on r²SCAN+rVV10's structures, with a value for each temperature. The spread is the range of the methods' logarithms. rev-vdW-DF2 and optB88-vdW are close kin, so their agreement shows little. Gases are ideal, with their translation, rigid rotation, symmetry number and spin. Calculated vibrations are r²SCAN+rVV10's harmonic ones, of the whole molecule and of the surface's light atoms that it engages. A small imaginary one counts as real, and any under 50 cm⁻¹ is raised to that. Estimated vibrations come from a rule of ours, which turns a gas's rigid motions into soft vibrations and is fitted to calculated ones, so their prefactors are only typical ones. On 919 calculated states, most of them outside that fit, it misses the free energy's thermal part by 12% on average (about 13-fold in a rate at 280 °C), and by far more with bulky ligands, so it's shifted to match a like calculated state where there is one. For a bulky precursor that is bonded or reacting on an insulator's layer, that shift instead comes from fits of ours to how tightly its structure is held, made on about 4,000 calculated states. With each face left out in turn, they miss those states' thermal part by 5% on average (about threefold in a rate at 250 °C). They're less sure in the most crowded states, and at a top that is no saddle. On a conductor's layer the same fits are used, and are less sure, since they were made on insulators. They're corrected there by half of their mean miss on the clean face, for that precursor or else for others. Every site is taken to cover 0.2 nm², to match the calculated one, to ignore its neighbours and to trap each molecule that strikes it while it's empty. Desorption follows from that by detailed balance. “At once” marks a constant over kT/h, about 10¹³ s⁻¹, where this theory fails and no spread is given. A reaction's rate is how fast an unreacted site is converted for good, if that were its only reaction. A product can fall back until its by-product leaves, or until a further step uses it up, which is assumed to take a second. Only the time that a site spends unreacted is counted, so a rate can exceed that step's. A layer's group that leaves as a molecule counts as lost only once it's in the gas. An H atom that splits off an arriving molecule on a metal is assumed not to return. The rate includes the wait for a molecule, so it can't exceed the collisions, and methods that all reach that limit may still differ on the barrier. Tunnelling, other conformers and a weakly bound molecule's free gliding are left out, so the spread isn't the whole error. These are single steps on an ideal face, and not rates of growth.", "celsius": [150, 250, 350], "pressures_Pa": {"precursor": 10, "inhibitor": 100, "co-reactant": 100}}, "surfaces": {"W(110)": {"is": "bare W(110)", "work_function_eV": {"r²SCAN+rVV10": 4.99}}, "Si₃N₄": {"is": "amorphous Si₃N₄ with 4.3 NH₂ and 4.3 NH per nm²", "note": "This is one patch of 1.2 nm² of one glass, whose sites differ from each other and from other patches'. Its top has tetrahedra that share an edge, which may be unusually reactive.", "slab's_band_edges_from_the_vacuum_eV": {"r²SCAN+rVV10": {"highest_filled": -4.53, "lowest_empty": -0.76}, "HSE06-D3(BJ)": {"highest_filled": -5.15, "lowest_empty": -0.75}}}}, "precursor_on_the_clean_surfaces": {"W(110)": {"cell": "1.13 nm², 64 atoms before the gas, 3×3 k-points and 510 eV", "whole_molecule": {"held_by": "3 bonds between its Hf and the face's W and 3 bonds between its N and the face's W", "shortest_distances_Å": {"its Hf to the face's W": 2.97, "its N to the face's W": 2.3}, "its_most_stretched_bond": "Hf–N, by 7%", "bader_charge_of_the_bound_molecule_e": -0.37, "binding_energy_eV": {"r²SCAN+rVV10": -4.02, "rev-vdW-DF2": -3.41, "optB88-vdW": -3.36, "spread": "0.66 eV (16%)"}, "vibrations": "calculated", "desorption": {"log10_prefactor_per_second_at_250_C": 23.8, "log10_rate_constant_per_second": {"r²SCAN+rVV10": [-23.7, -14.6, -8.5], "rev-vdW-DF2": [-16.6, -8.8, -3.6], "optB88-vdW": [-15.9, -8.3, -3.2], "spread": [7.8, 6.3, 5.3]}}}, "fastest_reaction_by_r²SCAN+rVV10_at_250_C": {"equation": "Hf(NMe₂)₄ → C₈H₂₃HfN₄* + H*, by C–H scission", "sort": "scission of one of its C–H bonds", "lengths_at_its_top_Å": {"C–H, parting": 1.48}, "bader_charge_of_the_gas's_atoms_at_its_end_e": -1.24, "barrier_eV": {"r²SCAN+rVV10": 0.4, "rev-vdW-DF2": 0.37, "optB88-vdW": 0.44, "spread": "0.07 eV (18%)"}, "top_eV": {"r²SCAN+rVV10": -3.62, "rev-vdW-DF2": -3.04, "optB88-vdW": -2.92, "spread": "0.70 eV (19%)"}, "reaction_energy_eV": {"r²SCAN+rVV10": -4.89, "rev-vdW-DF2": -4.13, "optB88-vdW": -3.96, "spread": "0.93 eV (19%)"}, "vibrations": "calculated", "log10_prefactor_per_second_at_250_C": 13.2}, "log10_rate_of_the_fastest_reaction_per_site_per_second": {"r²SCAN+rVV10": [4.1, 4.1, 4.0], "rev-vdW-DF2": [4.1, 4.1, 4.0], "optB88-vdW": [4.1, 4.1, 4.0], "spread": [0.0, 0.0, 0.0]}, "other_reactions": [{"equation": "Hf(NMe₂)₄ → Hf(NMe₂)₃* + NMe₂*", "doubts": ["Some of these results are doubtful; see the notes after them."], "r²SCAN+rVV10": {"reaction_energy_eV": -4.24}, "notes_on_the_results": {"doubts": ["At 250 °C its product mostly falls back.", "One of its bonds parts where no saddle was located, so its saddle is that of another stage."]}}]}, "Si₃N₄": {"cell": "1.16 nm², 105 atoms before the gas, 1×1 k-points and 510 eV", "doubts": ["Some of these results are doubtful; see the notes after them."], "whole_molecule": {"held_by": "1 bond between its N and the face's Si and 2 bonds between its Hf and the face's N", "shortest_distances_Å": {"its N to the face's Si": 1.94, "its Hf to the face's N": 2.43}, "its_most_stretched_bond": "Hf–N, by 20%", "bader_charge_of_the_bound_molecule_e": -0.08, "binding_energy_eV": {"r²SCAN+rVV10": -1.25, "rev-vdW-DF2": -0.98, "optB88-vdW": -1.29, "HSE06-D3(BJ)": -1.34, "ωB97M-V": -1.46, "spread": "0.48 eV (38%)"}, "vibrations": "calculated", "desorption": {"log10_prefactor_per_second_at_250_C": 23.6, "log10_rate_constant_per_second": {"r²SCAN+rVV10": [10.5, 13.0, "at once"], "rev-vdW-DF2": ["at once", "at once", "at once"], "optB88-vdW": [9.9, 12.6, "at once"], "HSE06-D3(BJ)": [9.3, 12.1, "at once"], "ωB97M-V": [7.9, 10.9, 13.0]}}}, "fastest_reaction_by_r²SCAN+rVV10_at_250_C": {"equation": "N–H* + Hf(NMe₂)₄ → N–Hf(NMe₂)₃* + HNMe₂", "doubts": ["Some of these results are doubtful; see the notes after them."], "sort": "exchange of its NMe₂ with the face's N–H", "lengths_at_its_top_Å": {"N–H, parting": 1.32, "H–N, forming": 1.27, "Hf–N, forming": 2.56}, "barrier_eV": {"r²SCAN+rVV10": 0.34, "rev-vdW-DF2": 0.35, "optB88-vdW": 0.35, "HSE06-D3(BJ)": 0.41, "ωB97M-V": 0.47, "spread": "0.13 eV (38%)"}, "top_eV": {"r²SCAN+rVV10": -0.91, "rev-vdW-DF2": -0.63, "optB88-vdW": -0.94, "HSE06-D3(BJ)": -0.93, "ωB97M-V": -0.99, "spread": "0.36 eV (40%)"}, "reaction_energy_with_the_by_product_in_the_gas_eV": {"r²SCAN+rVV10": -0.33, "rev-vdW-DF2": -0.21, "optB88-vdW": -0.4, "HSE06-D3(BJ)": -0.52, "ωB97M-V": -0.39, "spread": "0.31 eV (94%)"}, "the_same_with_the_product_settled_to_a_lower_form_which_the_rates_do_not_use_eV": {"r²SCAN+rVV10": -1.11, "rev-vdW-DF2": -0.92, "optB88-vdW": -1.14, "HSE06-D3(BJ)": -1.28, "ωB97M-V": -1.27, "spread": "0.36 eV (32%)"}, "desorption_barrier_of_the_by_product_eV": {"r²SCAN+rVV10": 0.65, "rev-vdW-DF2": 0.51, "optB88-vdW": 0.64, "HSE06-D3(BJ)": 0.53, "ωB97M-V": 0.73, "spread": "0.22 eV (34%)"}, "vibrations": "calculated", "log10_prefactor_per_second_at_250_C": 13.1, "notes_on_the_results": {"doubts": ["A neighbouring proton served, and at the path's end its group hasn't got the reacting group's own in return.", "On its path the molecule comes near its periodic image, so the values include that contact."]}}, "log10_rate_of_the_fastest_reaction_per_site_per_second": {"r²SCAN+rVV10": [3.3, 1.8, 0.5], "rev-vdW-DF2": [0.6, -0.8, -1.7], "optB88-vdW": [3.8, 2.1, 0.8], "HSE06-D3(BJ)": [3.8, 2.1, 0.7], "ωB97M-V": [3.9, 2.6, 1.1], "spread": [3.3, 3.4, 2.8]}, "other_reactions": [{"equation": "Hf(NMe₂)₄ → HfC₈H₂₄N₄*, with new covalent bonds, with further changes of bonds", "doubts": ["Some of these results are doubtful; see the notes after them."], "r²SCAN+rVV10": {"reaction_energy_eV": -2.14}, "notes_on_the_results": {"doubts": ["Bonds other than its own changed too, and the energies include that.", "Its reaction energy is that of a lower form of the product, to which no way was calculated."]}}], "notes_on_the_results": {"doubts": ["The bound molecule has a bond far longer than in the gas (Hf–N, by 20%), so it's only loosely called whole."]}}}, "inhibitor_on_the_clean_surfaces": {"W(110)": {"cell": "1.13 nm², 64 atoms before the gas, 3×3 k-points and 510 eV", "whole_molecule": {"held_by": "2 bonds between its S and the face's W", "shortest_distances_Å": {"its S to the face's W": 2.43}, "bader_charge_of_the_bound_molecule_e": -0.19, "binding_energy_eV": {"r²SCAN+rVV10": -2.49, "rev-vdW-DF2": -2.16, "optB88-vdW": -2.11, "spread": "0.38 eV (15%)"}, "vibrations": "calculated", "desorption": {"log10_prefactor_per_second_at_250_C": 17.4, "log10_rate_constant_per_second": {"r²SCAN+rVV10": [-11.3, -5.8, -2.1], "rev-vdW-DF2": [-7.4, -2.7, 0.5], "optB88-vdW": [-6.8, -2.1, 1.0], "spread": [4.5, 3.7, 3.1]}}}, "fastest_reaction_by_r²SCAN+rVV10_at_250_C": {"equation": "Et₂S → C₄H₉S* + H*, by C–H scission", "doubts": ["Some of these results are doubtful; see the notes after them."], "sort": "scission of one of its C–H bonds", "lengths_at_its_top_Å": {"C–H, parting": 1.49}, "bader_charge_of_the_gas's_atoms_at_its_end_e": -1.18, "barrier_eV": {"r²SCAN+rVV10": 0.62, "rev-vdW-DF2": 0.64, "optB88-vdW": 0.74, "spread": "0.12 eV (19%)"}, "top_eV": {"r²SCAN+rVV10": -1.87, "rev-vdW-DF2": -1.52, "optB88-vdW": -1.37, "spread": "0.50 eV (27%)"}, "reaction_energy_eV": {"r²SCAN+rVV10": -3.24, "rev-vdW-DF2": -2.73, "optB88-vdW": -2.55, "spread": "0.69 eV (21%)"}, "vibrations": "calculated", "log10_prefactor_per_second_at_250_C": 12.2, "notes_on_the_results": {"doubts": ["Its reaction energy is that of a lower form of the product, to which no way was calculated."]}}, "log10_rate_of_the_fastest_reaction_per_site_per_second": {"r²SCAN+rVV10": [5.4, 5.4, 5.3], "rev-vdW-DF2": [5.4, 5.4, 5.3], "optB88-vdW": [4.9, 5.3, 5.3], "spread": [0.5, 0.1, 0.0]}, "other_reactions": [{"equation": "Et₂S → C₂H₅S* + C₂H₅*", "r²SCAN+rVV10": {"reaction_energy_eV": -3.75}}]}, "Si₃N₄": {"cell": "1.16 nm², 105 atoms before the gas, 1×1 k-points and 510 eV", "whole_molecule": {"held_by": "1 hydrogen bond between its S and the face's H", "shortest_distances_Å": {"its S to the face's H": 2.45}, "bader_charge_of_the_bound_molecule_e": 0.01, "binding_energy_eV": {"r²SCAN+rVV10": -0.66, "rev-vdW-DF2": -0.59, "optB88-vdW": -0.77, "HSE06-D3(BJ)": -0.75, "ωB97M-V": -0.71, "spread": "0.18 eV (27%)"}, "vibrations": "calculated", "desorption": {"log10_prefactor_per_second_at_250_C": 16.3, "log10_rate_constant_per_second": {"r²SCAN+rVV10": [9.7, 10.9, 11.8], "rev-vdW-DF2": [10.5, 11.6, 12.4], "optB88-vdW": [8.4, 10.0, 11.0], "HSE06-D3(BJ)": [8.7, 10.1, 11.1], "ωB97M-V": [9.1, 10.5, 11.4], "spread": [2.1, 1.6, 1.4]}}}, "reactions": "None was found, of the sorts that are searched."}}, "inhibitor_layers": {"W(110)": {"form": "a layer of C₂H₅S and C₂H₅ from Et₂S, held by S–W bonds (Et₂S → C₂H₅S* + C₂H₅*)", "molecules_in_the_cell": 4, "molecules_per_nm2": 2.7, "height_Å": 5.3, "bonds_to_the_face_of_its_largest_fragment": {"S–W": {"for_each_molecule": 3.0, "mean_Å": 2.44}}, "share_of_the_face_hidden_from_above": 0.91, "widest_opening_from_above_Å": 0.9, "widest_opening_with_one_missing_Å": 3.6, "energy_of_adding_the_first_eV": {"r²SCAN+rVV10": -3.65, "rev-vdW-DF2": -3.19, "optB88-vdW": -3.03, "spread": "0.62 eV (17%)"}, "loss_by_heat": {"equation": "C₂H₅S* → C₂H₅* + S*", "doubts": ["Some of these results are doubtful; see the notes after them."], "top_eV": {"r²SCAN+rVV10": 0.3, "rev-vdW-DF2": 0.29, "optB88-vdW": 0.33, "spread": "0.04 eV (13%)"}, "reaction_energy_eV": {"r²SCAN+rVV10": -0.85, "rev-vdW-DF2": -0.72, "optB88-vdW": -0.67, "spread": "0.18 eV (21%)"}, "vibrations": "calculated and estimated", "log10_rate_of_crossing_its_top_per_molecule_per_second": {"r²SCAN+rVV10": [10.4, 10.9, 11.3], "rev-vdW-DF2": [10.4, 11.0, 11.3], "optB88-vdW": [9.9, 10.6, 11.0], "spread": [0.5, 0.4, 0.3]}, "notes_on_the_results": {"doubts": ["By r²SCAN+rVV10 at 250 °C its product mostly falls back, so its rate of crossing is an upper limit on its decomposing by this path.", "In C₂H₅S* → C₂H₅* + S* nothing was followed to the gas. Its products lie where the path ended, which may be far above their lowest places. So the molecule may decompose nearly as fast as it crosses that top.", "The layer is crowded, in that its weakest molecule gains 1.0 eV less than a lone one in r²SCAN+rVV10. Any one molecule's loss can relieve that, so a fast loss may only thin the layer."]}}, "loss_by_H₂O": {"equation": "C₂H₅S* + H₂O → C₂H₆S + OH*", "doubts": ["Some of these results are doubtful; see the notes after them."], "top_eV": {"r²SCAN+rVV10": 0.32, "rev-vdW-DF2": 0.37, "optB88-vdW": 0.33, "spread": "0.05 eV (16%)"}, "note": "In r²SCAN+rVV10 its top is crossed far faster than this, and the rate is set by the escape of what leaves.", "reaction_energy_with_the_by_product_adsorbed_eV": {"r²SCAN+rVV10": 0.02, "rev-vdW-DF2": 0.11, "optB88-vdW": 0.05, "spread": "0.09 eV"}, "reaction_energy_with_the_by_product_in_the_gas_eV": {"r²SCAN+rVV10": 1.75, "rev-vdW-DF2": 1.64, "optB88-vdW": 1.58, "spread": "0.17 eV (10%)"}, "the_same_with_the_product_settled_to_a_lower_form_which_the_rates_do_not_use_eV": {"r²SCAN+rVV10": 1.4, "rev-vdW-DF2": 1.27, "optB88-vdW": 1.23, "spread": "0.17 eV (12%)"}, "vibrations": "calculated", "notes_on_the_results": {"doubts": ["The layer is crowded, in that its weakest molecule gains 1.0 eV less than a lone one in r²SCAN+rVV10. Any one molecule's loss can relieve that, so a fast loss may only thin the layer."]}}}, "Si₃N₄": {"no_layer": "No layer was built, since by r²SCAN+rVV10 the whole molecule leaves within a second even at 100 °C, and no reaction that was found would leave a lasting product within an hour at 1 kPa and up to 400 °C."}}, "precursor_on_a_full_layer": {"W(110)": {"note": "These take the layer as given, though r²SCAN+rVV10 doesn't show it to stay at 150 or 250 or 350 °C.", "whole_molecule": {"held_by": "no bond or hydrogen bond, going by distances", "shortest_distances_Å": {"its N to an inhibitor's H": 2.45}, "height_of_its_Hf_above_the_undisturbed_layer's_highest_heavy_atom_Å": 2.9, "bader_charge_of_the_bound_molecule_e": 0.01, "binding_energy_eV": {"r²SCAN+rVV10": -0.77, "rev-vdW-DF2": -0.63, "optB88-vdW": -0.94, "spread": "0.31 eV (40%)"}, "vibrations": "estimated", "desorption": {"log10_prefactor_per_second_at_250_C": 19.1, "log10_rate_constant_per_second": {"r²SCAN+rVV10": [11.3, 12.8, "at once"], "rev-vdW-DF2": [12.9, "at once", "at once"], "optB88-vdW": [9.3, 11.2, 12.4], "spread": [3.6, null, null]}}}, "fastest_reaction_by_r²SCAN+rVV10_at_250_C": {"equation": "Hf(NMe₂)₄ → C₈H₂₃HfN₄* + H*, by C–H scission", "doubts": ["Some of these results are doubtful; see the notes after them."], "sort": "scission of one of its C–H bonds", "lengths_at_its_top_Å": {"C–H, parting": 1.62}, "barrier_eV": {"r²SCAN+rVV10": 1.44, "rev-vdW-DF2": 1.54, "optB88-vdW": 1.61, "spread": "0.17 eV (12%)"}, "top_eV": {"r²SCAN+rVV10": 0.68, "rev-vdW-DF2": 0.91, "optB88-vdW": 0.68, "spread": "0.23 eV (34%)"}, "reaction_energy_eV": {"r²SCAN+rVV10": -0.16, "rev-vdW-DF2": 0.21, "optB88-vdW": -0.02, "spread": "0.37 eV (231%)"}, "vibrations": "estimated", "log10_prefactor_per_second_at_250_C": 11.1, "notes_on_the_results": {"doubts": ["By r²SCAN+rVV10 at 250 °C its H could return within a second, so its rate holds only if that H is carried off.", "The search moved inhibitors by up to 1.7 Å across the face, and the energies include that. No barrier to those moves was calculated, so the layer may block more than this shows."]}}, "log10_rate_of_the_fastest_reaction_per_site_per_second": {"r²SCAN+rVV10": [-10.9, -9.7, -8.7], "rev-vdW-DF2": [-13.7, -11.9, -10.6], "optB88-vdW": [-10.9, -9.7, -8.8], "spread": [2.8, 2.2, 1.9]}, "other_reactions": [{"equation": "Hf(NMe₂)₄ → Hf(NMe₂)₃* + NMe₂*", "doubts": ["Some of these results are doubtful; see the notes after them."], "r²SCAN+rVV10": {"reaction_energy_eV": 1.13}, "notes_on_the_results": {"doubts": ["At 250 °C its product mostly falls back.", "The search moved inhibitors by up to 3.7 Å across the face, and the energies include that. No barrier to those moves was calculated, so the layer may block more than this shows."]}}]}}, "precursor_on_a_layer_with_one_molecule_missing": {"W(110)": {"note": "These take the layer as given, though r²SCAN+rVV10 doesn't show it to stay at 150 or 250 or 350 °C.", "whole_molecule": {"held_by": "no bond or hydrogen bond, going by distances", "shortest_distances_Å": {"its H to the face's W": 2.7}, "height_of_its_Hf_above_the_undisturbed_layer's_highest_heavy_atom_Å": 1.8, "bader_charge_of_the_bound_molecule_e": -0.04, "binding_energy_eV": {"r²SCAN+rVV10": -0.98, "rev-vdW-DF2": -0.8, "optB88-vdW": -1.11, "spread": "0.31 eV (32%)"}, "vibrations": "estimated", "desorption": {"log10_prefactor_per_second_at_250_C": 19.1, "log10_rate_constant_per_second": {"r²SCAN+rVV10": [8.8, 10.8, 12.1], "rev-vdW-DF2": [10.9, 12.5, "at once"], "optB88-vdW": [7.2, 9.5, 11.0], "spread": [3.7, 3.0, null]}}}, "fastest_reaction_by_r²SCAN+rVV10_at_250_C": {"equation": "Hf(NMe₂)₄ → C₈H₂₃HfN₄* + H*, by C–H scission", "doubts": ["Some of these results are doubtful; see the notes after them."], "sort": "scission of one of its C–H bonds", "lengths_at_its_top_Å": {"C–H, parting": 1.55}, "barrier_eV": {"r²SCAN+rVV10": 0.57, "rev-vdW-DF2": 0.56, "optB88-vdW": 0.63, "spread": "0.07 eV (12%)"}, "top_eV": {"r²SCAN+rVV10": -0.41, "rev-vdW-DF2": -0.25, "optB88-vdW": -0.48, "spread": "0.23 eV (56%)"}, "reaction_energy_eV": {"r²SCAN+rVV10": -1.25, "rev-vdW-DF2": -0.95, "optB88-vdW": -1.23, "spread": "0.30 eV (24%)"}, "vibrations": "estimated", "log10_prefactor_per_second_at_250_C": 12.0, "notes_on_the_results": {"doubts": ["By r²SCAN+rVV10 at 250 °C its H could return within a second, so its rate holds only if that H is carried off.", "Its saddle wasn't followed down to the reactants and the products.", "The search moved inhibitors by up to 2.5 Å across the face, and the energies include that. No barrier to those moves was calculated, so the layer may block more than this shows."]}}, "log10_rate_of_the_fastest_reaction_per_site_per_second": {"r²SCAN+rVV10": [2.8, 1.6, 0.9], "rev-vdW-DF2": [0.9, 0.1, -0.4], "optB88-vdW": [3.6, 2.3, 1.5], "spread": [2.7, 2.2, 1.9]}}}, "comparison": {"about": "These are calculated steps on ideal slabs, and no forecast of whether or where a film grows, even where the methods agree. A rule that we built on such steps called 22 of 50 published cases of selective deposition rightly (44%), where always saying “no selectivity” gets 25. What follows comes from the same states as the rates above. The precursor's uptake is how often an empty site gains it for at least a second. Where the bound molecule stays that long, every collision is assumed to count, less any that a calculated saddle before that state turns back. Otherwise it's the collisions times the chance of its likeliest reaction that leaves its central atom there. It has a range where a product can fall back or carry that atom off, or where the whole molecule, if it ignored its neighbours, would fill most sites but leaves within a second, as the further step that uses that state up takes a second or no time. Where r²SCAN+rVV10 has a by-product leave within that second, its calculated exit is the further step, and gives no range. By our own criterion the inhibitor stays where a lone molecule takes the layer's form within 100 s at 100 Pa, and then can't return to the gas within a second. A form that loses an H to a metal, or an acidic one to a bare metallic nitride's N or a metal's adsorbed O (whose hop to the metal is assumed), stays instead unless it's over 0.2 eV uphill in free energy, with that H adsorbed or gone as H₂ at 0.1 Pa, and always where we lack the H's energy. The layer is then taken to be complete, unless heat removes one of its molecules, or takes one over the top of a scission on a metal (other than a β hydrogen's), within a second, which may only thin it, and the precursor then has no rate. Nor has it where a form that wouldn't last crosses such a top, or loses one of two fragments other than H, sooner than it returns to the gas. Otherwise, where no form stays the surface is taken to be clean, though a few molecules may still break there, and where only another form does, whose layer wasn't calculated, the precursor has no rate. A layer is full by our own cut-off on what a further molecule gains, and a missing molecule's site is as it was before the inhibitor came. Further bonds, cross-links and reactions of a molecule's leftover ligands are left out, and only a few sorts of loss were searched. A form that has given off a by-product is assumed not to return, though on a hydroxylated oxide it might, by taking a neighbouring OH's proton.", "the_inhibitor's_fate": {"W(110)": {"r²SCAN+rVV10": ["thins or decomposes", "thins or decomposes", "thins or decomposes"], "rev-vdW-DF2": ["thins or decomposes", "thins or decomposes", "thins or decomposes"], "optB88-vdW": ["thins or decomposes", "thins or decomposes", "thins or decomposes"]}, "Si₃N₄": {"r²SCAN+rVV10": ["doesn't stay", "doesn't stay", "doesn't stay"], "rev-vdW-DF2": ["doesn't stay", "doesn't stay", "doesn't stay"], "optB88-vdW": ["doesn't stay", "doesn't stay", "doesn't stay"], "HSE06-D3(BJ)": ["doesn't stay", "doesn't stay", "doesn't stay"], "ωB97M-V": ["doesn't stay", "doesn't stay", "doesn't stay"]}}, "log10_of_the_precursor's_uptake_on_W(110)_over_that_on_Si₃N₄": {"without the inhibitor": {"r²SCAN+rVV10": [0.8, 2.3, 3.5], "rev-vdW-DF2": [3.5, 4.9, 5.8], "optB88-vdW": [0.3, 1.9, 3.3], "spread": [3.2, 3.0, 2.5]}}, "at_250_C": {"the inhibitor": "By r²SCAN+rVV10, on W(110) the inhibitor thins or decomposes, and on Si₃N₄ it doesn't stay. On W(110) heat breaks up a better-held molecule of the layer in very roughly 10^-11 s (C₂H₅S* → C₂H₅* + S*, -0.9 eV), though its fragments may rejoin. What that leaves can differ from the calculated gap.", "without the inhibitor": "By r²SCAN+rVV10, on W(110) the precursor binds by 4.0 eV and stays, and is assumed to be taken up at every collision, which is an upper limit, as any barrier on its way in is left out. On Si₃N₄ the precursor is taken up by reacting (N–H* + Hf(NMe₂)₄ → N–Hf(NMe₂)₃* + HNMe₂), at about 10^2 s⁻¹. Its calculated uptake is at least tenfold faster on W(110) by all 3 methods. It's over 1 s⁻¹ on both by r²SCAN+rVV10 and optB88-vdW."}}, "run_times": {"about": "Measured hours of all the calculations that this pair draws on, most of which other records share. A card is a GPU.", "programs": ["dft", "dft", "PET-MAD-S 1.6.0", "simple-dftd3 1.7"], "r²SCAN+rVV10": {"core_hours": 1302.14}, "rev-vdW-DF2": {"core_hours": 193.2}, "optB88-vdW": {"core_hours": 242.96}, "HSE06-D3(BJ)": {"core_hours": 0.12, "card_hours": 0.06}, "ωB97M-V": {"core_hours": 0.36, "card_hours": 0.11}, "searches, and other runs": {"core_hours": 474.26, "card_hours": 0.16}}}